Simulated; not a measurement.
{"formula": "Tl", "space_group": "P6_3/mmc", "property": "sound speeds, the Debye temperature, and rough estimates of the thermal conductivity", "method": {"name": "Christoffel's equation for sound, starting from the crystal as relaxed in PBE", "program": "dft", "run_in": "PBE", "by_quantity": ["Debye temperature, longitudinal speed of sound, transverse speed of sound: PBE, from the elastic constants"], "in_general": "The elastic constants, from strained cells in the ground state's own method, give the speeds and the Debye temperature. Cahill's model gives the conductivity of a glass, and Slack's formula a rough one for the crystal, with no scattering calculated and the anharmonicity guessed from Poisson's ratio. In our test on 51 measured crystals, with r²SCAN's elastic constants, Slack's was typically off by a factor of 2.6, either way. The ground state's own program gives the stresses. Our own scripts fit the elastic constants to them, and apply the published formulas."}, "structure": {"cell": {"a": 3.587, "c": 5.633}, "sites": [["Tl", "2c", "1/3", "2/3", 0.25]], "relaxed_in": "PBE", "starting_structure": "a measured one from the Crystallography Open Database"}, "values": {"longitudinal_sound_speed_of_a_polycrystal_in_km/s": 1.8, "shear_sound_speed_of_a_polycrystal_in_km/s": 0.75, "Debye_mean_of_the_sound_speeds_in_km/s": 0.84, "highest_sound_speed_in_any_direction_in_km/s": 2.06, "lowest_sound_speed_in_any_direction_in_km/s": 0.59, "acoustic_impedance_of_a_polycrystal_in_MRayl": 19.5, "Debye_temperature_from_the_elastic_constants_in_K": 79, "least_lattice_thermal_conductivity_at_300_K_by_Cahill's_model_in_W/(m_K)": 0.18, "lattice_thermal_conductivity_at_300_K_by_Slack's_formula_in_W/(m_K)": null}, "notes_on_the_results": {"notes": ["Sound, from the elastic constants by the DFT code's PBE: in a polycrystal 1.80 km/s lengthwise and 0.75 in shear, from a bulk modulus of 27.0 GPa, a shear modulus of 6.2 GPa and a density of 10.81 g/cm³. Its acoustic impedance is 19.5 MRayl.", "The three waves' speeds in km/s are 1.72, 0.84 and 0.59 along a; 2.06, 0.84 and 0.84 along c. Over all directions they range from 0.59 to 2.06.", "Debye temperature: 79 K, from a mean speed of 0.84 km/s, which is over the single crystal's directions and weights the slowest waves most.", "Cahill's model gives 0.18 W/(m K) at 300 K for the conductivity that its lattice would have as a glass, which is roughly the least that it could have.", "In PBE it is a metal, whose electrons carry and scatter heat, so Slack's estimate is left out."]}, "run_times": {"this_calculation": ["PBE relaxation in a fixed cell for the elastic constants, 2 runs (2 atoms, 7,935 k-points, 1 step): 4 to 11 s each on 4 vCPUs (AMD EPYC).", "PBE relaxation in a fixed cell for the elastic constants, 2 runs (2 atoms, 7,935 k-points): 11 s (3 steps) and 25 s (4 steps) on 16 vCPUs (AMD EPYC).", "Together these used 11 vCPU-minutes."]}}